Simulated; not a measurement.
{"formula": "C15H9BrN2O", "space_group": "P-1", "property": "relaxed structure and formation energy", "method": {"name": "r²SCAN+rVV10", "program": "dft", "known_error": "On molecular and organic crystals with hydrogen in our tests, none with a Hubbard U, it put 14 formation energies 0.1 eV per atom below their measured enthalpies, and made volumes 5% too small, on average. Its competing phases and elements may have used any of our builds. Put on one zero, their energies agreed within 0.13 meV per atom in nine of ten, but about one magnetic run in fifty ended in another state."}, "notes": ["The hull is built from a list of measured and predicted phases of these elements, in the same method. Most of those were relaxed by a learned potential and then loosely by DFT, which in a few left the potential's cell as it was.", "The formation energy leaves out zero-point energy, which matters with so much hydrogen.", "The cohesive energy is relative to free atoms, and not to free molecules.", "An organic compound can lie far above the hull and still keep, since its bonds change only over high barriers.", "The groups are judged by their atoms' distances, and leave out bonds to metals.", "A label such as C1 counts that element's sites, in the structure's order.", "The formation energy is relative to graphite, H₂ molecules, O₂ molecules, N₂ molecules and solid Br₂.", "Our list of phases has no other structure of this formula, so none was compared.", "In a crystal of molecules, the gap in r²SCAN+rVV10 was typically 35 to 45% narrower than by G₀W₀ in our tests."], "structure": {"cell": {"a": 6.022, "b": 8.205, "c": 12.515, "alpha": 87.7, "beta": 79.16, "gamma": 86.48}, "sites": [["C", "2i", 0.0169, 0.0672, 0.3002], ["C", "2i", 0.0287, 0.9323, 0.1297], ["C", "2i", 0.0541, 0.2263, 0.4621], ["C", "2i", 0.0853, 0.4712, 0.1853], ["C", "2i", 0.1037, 0.3917, 0.6216], ["C", "2i", 0.1323, 0.0192, 0.1973], ["C", "2i", 0.1376, 0.1575, 0.3659], ["C", "2i", 0.1432, 0.5496, 0.7722], ["C", "2i", 0.1945, 0.1065, 0.8343], ["C", "2i", 0.2055, 0.5603, 0.2446], ["C", "2i", 0.207, 0.3083, 0.5178], ["C", "2i", 0.208, 0.9763, 0.6652], ["C", "2i", 0.241, 0.4805, 0.6734], ["C", "2i", 0.2723, 0.6389, 0.8321], ["C", "2i", 0.3133, 0.0641, 0.7316], ["H", "2i", 0.1226, 0.7748, 0.4993], ["H", "2i", 0.1198, 0.8959, 0.0504], ["H", "2i", 0.1666, 0.4188, 0.1088], ["H", "2i", 0.3053, 0.0532, 0.1694], ["H", "2i", 0.3015, 0.9409, 0.586], ["H", "2i", 0.3162, 0.1714, 0.3328], ["H", "2i", 0.3823, 0.58, 0.2134], ["H", "2i", 0.4161, 0.4942, 0.6357], ["H", "2i", 0.4853, 0.1005, 0.7042], ["O", "2i", 0.4126, 0.3089, 0.4854], ["N", "2i", 0.1155, 0.6279, 0.339], ["N", "2i", 0.3756, 0.7079, 0.8831], ["Br", "2i", 0.3451, 0.2111, 0.9303]], "relaxed_in": "r²SCAN+rVV10", "before_relaxation": {"source": "a measured one from the Crystallography Open Database", "space_group": "P-1", "cell": {"a": 6.168, "b": 8.306, "c": 12.531, "alpha": 88.53, "beta": 78.53, "gamma": 87.2}, "sites": [["C", "2i", 0.015, 0.069, 0.3004], ["C", "2i", 0.0236, 0.9316, 0.1308], ["C", "2i", 0.054, 0.2271, 0.4634], ["C", "2i", 0.0801, 0.4707, 0.1822], ["C", "2i", 0.1049, 0.3921, 0.6244], ["C", "2i", 0.1272, 0.0185, 0.1981], ["C", "2i", 0.1352, 0.1594, 0.3666], ["C", "2i", 0.1428, 0.5492, 0.7754], ["C", "2i", 0.1948, 0.1033, 0.8328], ["C", "2i", 0.1982, 0.5589, 0.2407], ["C", "2i", 0.2048, 0.3095, 0.5189], ["C", "2i", 0.2058, 0.9717, 0.6645], ["C", "2i", 0.2393, 0.4797, 0.6763], ["C", "2i", 0.2735, 0.6385, 0.8358], ["C", "2i", 0.3104, 0.0587, 0.7305], ["H", "2i", 0.086, 0.774, 0.507], ["H", "2i", 0.098, 0.906, 0.058], ["H", "2i", 0.155, 0.421, 0.119], ["H", "2i", 0.266, 0.051, 0.173], ["H", "2i", 0.274, 0.94, 0.603], ["H", "2i", 0.285, 0.174, 0.336], ["H", "2i", 0.354, 0.57, 0.214], ["H", "2i", 0.385, 0.493, 0.647], ["H", "2i", 0.462, 0.081, 0.705], ["O", "2i", 0.4041, 0.3129, 0.4849], ["N", "2i", 0.1109, 0.6275, 0.3363], ["N", "2i", 0.3752, 0.7052, 0.8854], ["Br", "2i", 0.3448, 0.209, 0.9278]]}}, "values": {"formation_energy_eV_per_atom": 0.034, "energy_above_hull_meV_per_atom": 331, "cohesive_energy_eV_per_atom": 5.34, "band_gap_eV": 2.25, "gap_is_direct": false, "least_direct_gap_eV": 2.3, "density_g_per_cm3": 1.72, "volume_Å3_per_atom": 10.82, "magnetic_order": "none", "covalent_groups_of_non_metals_per_formula_unit": {"C15H9BrN2O": 1}, "dimensions_of_bonding": 0, "is_polar": false, "nearest_neighbours_Å": {"C–H": 1.08, "C–N": 1.16, "C–O": 1.23, "C–C": 1.35, "C–Br": 1.9}, "neighbours": {"C1 and C8": "3 C at 1.39 to 1.45 Å", "C2, C3, C4, C6, C7, C12, C13 and C15": "1 H at 1.08 to 1.09 Å and 2 C at 1.35 to 1.46 Å (C–C–C 118 to 128°)", "C5": "1 N at 1.34 Å and 2 C at 1.40 and 1.50 Å", "C9": "2 C at 1.39 Å (122° apart) and 1 Br at 1.90 Å", "C10": "1 H at 1.08 Å, 1 N at 1.33 Å and 1 C at 1.39 Å (N–C–C 124°)", "C11": "1 O at 1.23 Å and 2 C at 1.46 and 1.50 Å", "C14": "1 N at 1.16 Å and 1 C at 1.43 Å (N–C–C 178°)", "H1, H2, H3, H4, H5, H6, H7, H8 and H9": "1 C at 1.08 to 1.09 Å", "O": "1 C at 1.23 Å", "N1": "2 C at 1.33 and 1.34 Å (118° apart)", "N2": "1 C at 1.16 Å", "Br": "1 C at 1.90 Å"}, "lowest_mixture_of_other_formulas": [{"formula": "C", "share_of_atoms": 0.536}, {"formula": "NH3·H2O", "space_group": "Pbca", "share_of_atoms": 0.25, "formation_energy_eV_per_atom": -0.675}, {"formula": "NH4Br", "space_group": "P-43m", "share_of_atoms": 0.214, "formation_energy_eV_per_atom": -0.6, "structure_is_from": "the Materials Project"}], "energy_above_that_mixture_meV_per_atom": 331}, "measured": ["Measured at 100 K: a = 6.168 Å, b = 8.306 Å, c = 12.531 Å, α = 88.53°, β = 78.53° and γ = 87.20° (Journal of Organic Chemistry, 2006; COD 4021438). The relaxed volume is 3.6% smaller. In the measured cell, the relaxed fractional coordinates put every atom but H within 0.08 Å of its measured place, and every H within 0.25 Å. A measured place of H is often rough, above all where it was found with X-rays, which hardly see H and put it too near the atom that it is bonded to."], "notes_on_the_results": {"notes": ["DFT reaches this structure both by itself and after a learned potential has taken the relaxation's first steps. No distortion of lower symmetry was looked for, except any that an order of spins or orbitals brings, so the crystal may be unstable against one.", "The strongest bonds, judged by their lengths, form separate C₁₅H₉ON₂Br groups, and the shortest contact between those is H–O at 2.32 Å. Between atoms other than H it is C–O at 3.15 Å.", "No moments survive from a start with parallel spins.", "The band gap is indirect, from a point near k = (0.19, 0.07, 0.4) to Γ. At their nearest, the two edges' k-points lie 0.26 Å⁻¹ apart. The least direct gap lies at a point near k = (0.15, −0.1, 0.31). Here k is in the reciprocal axes of the conventional cell."]}, "run_times": {"relaxation_and_ground_state": ["The learned potential PET-MAD, first guess at the structure, which DFT may not use (56 atoms): 42 s on 4 vCPUs (AMD EPYC).", "r²SCAN+rVV10 single point, 2 runs (56 atoms, spin-polarised): 13 s (18 k-points) and 14 s (16 k-points) on 16 vCPUs (AMD EPYC).", "r²SCAN+rVV10 relaxation, 5 runs (56 atoms): from 18 s (12 k-points, 6 steps) to 36 s (16 k-points, 14 steps) on 16 vCPUs, summing to 2.0 min.", "r²SCAN+rVV10 single point with band energies, 3 runs (56 atoms, 16 k-points): from 13 s (bands at 30 k-points) to 26 s (bands at 83 k-points) on 16 vCPUs (AMD EPYC), summing to 65 s.", "Together these used 59 vCPU-minutes."]}}